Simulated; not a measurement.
{"step": "Al(N(CH3)2)2(dmap)* → Al(N(CH3)2)2* + dmap*", "abbreviations": {"dmap": "1-dimethylamino-2-propoxide, C5H12NO"}, "face": "NiAl(110)", "about": "Part of a network of reactions for the thermal atomic layer deposition of NiAl on itself. The slab was cut from the crystal at rev-vdW-DF2's lattice (a = 2.881 Å), and is 6.2 Å thick, with its lowest 50% of atoms held and Al and Ni outermost. In rev-vdW-DF2 it had the lowest surface energy of 8 endings of 5 low-index faces that aren't polar, each in its smallest cell, at chemical potentials midway between those of the film's equilibria with its two neighbouring solids. In rev-vdW-DF2's tests of this slab with Cl, CO and an adatom, a finer k-mesh than the energies' moved an energy of adsorption by up to 0.02 eV (1.2%), a wider cell (where the site was the same) by 0.01 eV (1.1%), and more held layers by 0.04 eV (2.9%), where the percentages are of those energies' mean size.", "method": "Plane-wave PAW DFT in our DFT code. rev-vdW-DF2 made the structures and vibrations, from starts that learned potentials proposed, and r²SCAN+rVV10, optB88-vdW and RPBE are single points on those structures. optB88-vdW is close kin to rev-vdW-DF2, so their agreement shows little, and RPBE has no dispersion, so it binds large fragments too weakly. A star marks what is adsorbed. Each fragment is alone in its cell on a clean face, where a film that grows is crowded and rough. Energies are electronic, with no zero-point energy unless they say so. The slab is Al56Ni56, with its lowest 56 atoms held, in a cell of 1.64 nm² by 25 Å, with a dipole correction. Its k-mesh is 2×2 shifted for structures and 3×3 for energies, which are extrapolated from a Gaussian smearing of 0.2 eV. Each energy had a search for lower electronic states. rev-vdW-DF2's also tested for a magnet, and the other methods have spin only where it found one. Wavenumbers are with the slab held still, so by the reduced mass the stretch of a bond to one of its atoms is too low, by up to about half where that atom is much the lighter. Reactants and products are each at their lowest found, and apart, from runs that aren't among those timed here. Free molecules and solids were relaxed in rev-vdW-DF2 too, in cells and meshes of their own, and each method has one cutoff for them and the slab. Atoms count as bonded within 1.22 times the sum of their covalent radii plus 0.1 Å, and hollows of different stacking aren't told apart.", "search": "The learned potential PET-MAD began 32 scans, and refined the lowest, which it also tried at 24 other places. Another learned potential climbed from 32 copies of the lowest tops. DFT tried 4 of the lowest paths, and a lower one may exist. Moves between sites and conformers are taken to be faster than the step. One calculator jumped between all these structures, which is the likely cause of any warning on its trajectory's energy.", "known_errors": ["Against 15 barriers of small molecules on Ru, Rh, Ir and NiAl, derived from measurements (three are those of functionals that match molecular beams, one of them RPBE), the mean absolute error was 0.41 eV (46% of the mean size) in rev-vdW-DF2, 0.50 (55%) in r²SCAN+rVV10, 0.35 (39%) in optB88-vdW and 0.16 (18%) in RPBE. On average rev-vdW-DF2 put the 7 from the gas 0.56 eV (77%) too low, the 5 splittings on the surface 0.29 eV (31%) too low and the 3 recombinations 0.28 eV (22%) too high. In rev-vdW-DF2, 29 differences between them of over 0.2 eV (0.87 on average) were 58% off, and 86% had the right sign. So rev-vdW-DF2 missed our pass mark (0.2 eV and 25%, with differences under 50% off and 85% right in sign). RPBE met it. Trends between faces are barely tested. No measured case had a halogen, a precursor or a large ligand, or was on Mo or a silicide.", "In all 26 whole reactions that were checked against tabulated enthalpies (of metal halides, carbonyls and RuO₄), all four methods put the way from the gaseous precursor to the film too far uphill, by a mean 1.6 to 1.9 eV a molecule (47% to 57% of the mean size). Their spread doesn't show this error, and how it's shared among the steps is unknown.", "A random 162 steps were searched again on PET-MAD alone, about three times as hard and from another seed. In rev-vdW-DF2 its top was over 0.1 eV lower (about 14% of a typical barrier) in 24, and that much higher in 11. Only 10 of the lower ones were converged saddles that lead to the products, and those were at most 0.5 eV lower.", "As a test of the program alone, VASP made r²SCAN+rVV10 single points on the same structures for 1099 steps of smaller fragments without spin. Its barriers differed from our DFT code's by a mean 0.004 eV (0.6% of their mean size), and by at most 0.03."], "outcome": "The top is a saddle that was converged on DFT's forces, with a negative curvature along its mode. DFT relaxations from its two sides gave the structures before and after it. Those could stop at 0.05 eV/Å, so either may be a shelf and no true minimum.", "top_above_the_reactants_eV": {"rev-vdW-DF2": 1.17, "r²SCAN+rVV10": 1.13, "optB88-vdW": 1.19, "RPBE": 1.12, "range": "0.07 eV, 6% of their mean size (0.06 eV without RPBE)"}, "top_above_the_free_molecule_eV": {"rev-vdW-DF2": -1.35, "r²SCAN+rVV10": -1.55, "optB88-vdW": -1.48, "RPBE": 0.87, "range": "2.42 eV, 184% of their mean size (0.20 eV without RPBE)", "signs": "differ, but only by RPBE's"}, "reaction_energy_eV": {"rev-vdW-DF2": 0.47, "r²SCAN+rVV10": 0.39, "optB88-vdW": 0.55, "RPBE": 0.38, "range": "0.17 eV, 38% of their mean size (0.16 eV without RPBE)", "signs": "agree"}, "rates": {"about": "By transition-state theory, at kT/h over the highest in free energy of the top and the two sides, with no tunnelling, diffusion or count of equivalent paths. Where two fragments meet, a constant is per site, and is to be multiplied by both coverages. The adsorbate's atoms vibrate harmonically on a rigid slab, with imaginary modes and those under 50 cm⁻¹ raised to that, which understates the entropy of what is loosely bound.", "°C": [200, 300, 400], "forward": {"rev-vdW-DF2_zero_point_change_to_the_top_eV": -0.02, "rev-vdW-DF2_prefactor_over_the_top_at_300_°C_per_s": "5.1e+13", "log10_rate_constant_per_s": {"rev-vdW-DF2": [1.4, 3.6, 5.1], "r²SCAN+rVV10": [1.9, 4.0, 5.5], "optB88-vdW": [1.2, 3.5, 5.0], "RPBE": [2.0, 4.1, 5.6], "range": [0.8, 0.6, 0.6], "range_without_RPBE": [0.7, 0.5, 0.5]}}, "backward": {"rev-vdW-DF2_zero_point_change_to_the_top_eV": 0.0, "rev-vdW-DF2_prefactor_over_the_top_at_300_°C_per_s": "4.8e+12", "log10_rate_constant_per_s": {"rev-vdW-DF2": [5.2, 6.5, 7.4], "r²SCAN+rVV10": [4.9, 6.2, 7.2], "optB88-vdW": [5.8, 7.0, 7.9], "RPBE": [4.8, 6.2, 7.1], "range": [1.0, 0.8, 0.8], "range_without_RPBE": [0.9, 0.8, 0.7]}}, "from_the_gas": {"about": "Of an ideal gas that is trapped at every collision, and then either leaves or takes this step, on 15 sites a nm².", "collisions_per_site_and_s_at_10_Pa": [5500.0, 5000.0, 4600.0], "log10_chance_per_collision": {"rev-vdW-DF2": [0.0, 0.0, 0.0], "r²SCAN+rVV10": [0.0, 0.0, 0.0], "optB88-vdW": [0.0, 0.0, 0.0], "RPBE": [-17.4, -15.5, -14.2], "range": [17.4, 15.5, 14.2], "range_without_RPBE": [0.0, 0.0, 0.0]}}}, "in_rev-vdW-DF2": {"apart": {"Al(N(CH3)2)2(dmap)*": "Al to 2 Al and 1 Ni; N to 1 Al (×3)", "Al(N(CH3)2)2*": "Al to 2 Al and 2 Ni; N to 1 Al (×2)", "dmap*": "O to 2 Al and 1 Ni; N to 1 Al"}, "along_the_path": {"before": {"eV_against_the_top_on_the_structures_mesh": -0.81, "parting_Al1–O8_Å": 1.88, "bonded": "Al to 2 Al and 1 Ni; O to 1 Al; N to 1 Al (×2)"}, "top": {"eV_against_the_top_on_the_structures_mesh": 0.0, "parting_Al1–O8_Å": 3.08, "bonded": "Al to 2 Al and 1 Ni; O to 1 Al; N to 1 Al (×2)"}, "after": {"eV_against_the_top_on_the_structures_mesh": -0.27, "parting_Al1–O8_Å": 3.9, "bonded": "Al to 1 Al and 1 Ni; O to 2 Al; N to 1 Al (×2)"}}, "at_the_top": {"bonds_to_the_slab_Å": {"Al1–Ni(s)": [2.28], "Al1–Al(s)": [2.83, 3.08], "O8–Al(s)": [1.78], "N12–Al(s)": [2.26], "N25–Al(s)": [2.1]}, "own_bonds_Å": {"C2–C6": 1.53, "C6–O8": 1.41, "C6–C9": 1.53, "C9–N12": 1.49, "N12–C13": 1.48, "N12–C17": 1.49, "Al1–N25": 1.95, "C21–N25": 1.48, "N25–C26": 1.48, "Al1–N34": 1.8, "C30–N34": 1.45, "N34–C35": 1.45}, "bader_charge_e": -0.53, "bader_charges_e": {"Al1": 2.06, "C2": 0.02, "C6": 0.56, "O8": -1.36, "C9": 0.29, "N12": -1.08, "C13": 0.28, "C17": 0.27, "C21": 0.29, "N25": -1.48, "C26": 0.27, "C30": 0.36, "N34": -1.41, "C35": 0.35}, "work_function_eV": {"clean": 4.87, "with_it": 3.64}, "d_band_centre_of_the_bonded_atoms_when_clean_eV": -1.54, "largest_move_of_a_slab_atom_Å": 0.33, "wavenumbers_cm-1": "125i 47 61 65 71 72 83 106 111 130 143 179 183 185 199 201 210 217 229 233 239 252 265 279 287 300 301 331 334 367 382 387 439 450 457 499 513 633 639 778 851 884 898 943 966 980 994 1016 1044 1046 1071 1071 1076 1076 1090 1121 1132 1148 1149 1153 1163 1204 1209 1249 1286 1317 1330 1348 1366 1381 1386 1388 1400 1405 1407 1410 1414 1415 1419 1422 1425 1429 1436 1438 1441 1443 1446 1451 1465 1467 2841 2844 2850 2874 2875 2876 2890 2894 2900 2910 2933 2943 2946 2961 2961 2962 2994 3005 3012 3017 3021 3029 3035 3070", "structure_Å": "Al1 0.00 0.00 2.04; C2 4.29 -1.62 3.52; H3 5.13 -1.74 2.82; H4 4.68 -1.38 4.52; H5 3.78 -2.60 3.58; C6 3.30 -0.57 3.03; H7 2.40 -0.66 3.67; O8 2.94 -0.85 1.70; C9 3.67 0.90 3.24; H10 2.81 1.49 2.89; H11 3.77 1.08 4.33; N12 4.87 1.49 2.57; C13 6.13 0.90 3.08; H14 6.13 0.89 4.18; H15 6.27 -0.12 2.69; H16 6.97 1.50 2.72; C17 4.87 2.92 2.95; H18 4.95 3.01 4.05; H19 5.72 3.44 2.48; H20 3.95 3.40 2.60; C21 0.80 -2.80 2.96; H22 1.79 -2.69 2.51; H23 0.85 -2.59 4.05; H24 0.49 -3.86 2.83; N25 -0.18 -1.93 2.28; C26 -1.52 -2.21 2.85; H27 -1.80 -3.26 2.67; H28 -1.52 -2.03 3.94; H29 -2.29 -1.57 2.39; C30 0.07 0.30 4.92; H31 0.96 0.61 5.51; H32 0.07 -0.80 4.87; H33 -0.82 0.60 5.51; N34 0.07 0.90 3.60; C35 0.08 2.35 3.69; H36 -0.80 2.74 4.24; H37 0.99 2.72 4.23; H38 0.08 2.81 2.69; Al(s) 2.37 -0.34 0.10; Al(s) -0.03 -2.15 0.20; Ni(s) 0.02 0.46 -0.19; Al(s) 4.79 1.34 0.31"}}, "notes": ["Whatever has over nine atoms other than H is in a wider cell than the rest. Each energy is taken against its own cell's clean slab.", "No barrier was sought between the gas and its adsorbed state."], "run_times": ["a search for a fragment's poses with the learned potential PET-MAD (150 atoms): 1,459 s on 16 vCPUs (Intel Xeon).", "a search for a step's saddles with the learned potential PET-MAD (150 atoms): 3,096 s on 16 vCPUs (Intel Xeon).", "rev-vdW-DF2 search for a saddle and its ends in our DFT code, with the learned potential PET-MAD choosing the steps, 2 runs (150 atoms): 2,012 to 6,540 s each on 16 vCPUs (Intel Xeon).", "rev-vdW-DF2 relaxation of a slab in our DFT code (112 atoms): 39 s on 16 vCPUs (AMD EPYC).", "rev-vdW-DF2 single point on a slab in our DFT code, with a search for lower electronic states, 3 runs (112 to 150 atoms): 30 to 560 s each on 16 vCPUs (AMD EPYC, Intel Xeon).", "r²SCAN+rVV10 single point on a slab in our DFT code, with a search for lower electronic states, 2 runs (112 to 150 atoms): 181 to 256 s each on 16 vCPUs (AMD EPYC).", "optB88-vdW single point on a slab in our DFT code, with a search for lower electronic states, 2 runs (112 to 150 atoms): 49 to 92 s each on 16 vCPUs (AMD EPYC).", "RPBE single point on a slab in our DFT code, with a search for lower electronic states, 2 runs (112 to 150 atoms): 39 to 64 s each on 16 vCPUs (AMD EPYC).", "searches for saddles and their ends with a learned potential, and not DFT (150 atoms): 32 s on one shared H100.", "rev-vdW-DF2 force constants of an adsorbate by finite differences in our DFT code, 7 runs (150 atoms): 903 to 3,492 s each on 16 vCPUs (AMD EPYC, Intel Xeon)."]}